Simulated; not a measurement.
{"material": "Pm-3m Ti₃AlN(100) on Pm-3m CoAl(110)", "family": "joints between two conductors", "design": {"substrate": "CoAl", "film": "Ti3AlN", "fit": 1}, "method": "One abrupt interface between two stoichiometric slabs in vacuum, at 0 K, with the film strained to the substrate. Indices are on the axes of each space group's standard setting. Each crystal was relaxed beforehand in r²SCAN+rVV10 in VASP. The learned potential PET-MAD ranked its faces and endings, and with D3 chose the arrangement, and but for magnetic metals and some other magnets set the film's thinning and inner displacements and each slab's far face, which DFT holds as they are. r²SCAN+rVV10 in our DFT code (PAW, 480 eV, dipole correction) relaxed up to 6 Å on each side of the interface, and the same atoms of each slab alone, for up to three pairs of endings. The values are those of the pair with the highest work of separation less the cost of its two cuts, which is the potential's less what the bare slabs gain in DFT.", "check_against_measurements": {"summary": "The works were compared with published values for 30 pairs. The 6 pairs of solid elements, whose values rest on estimated surface energies, were 0.27 J/m² off (root mean square), but the 24 of a metal on a carbide, nitride or boride, mostly measured as liquid drops and then raised by 28% (the median by which the solid metals' calculated surface energies exceed their liquids' measured surface tensions), were 1.3 J/m² too high on average, and their differences hardly beat predicting none (1.15 against 1.26 J/m²). The work functions of 41 faces, nearly all of elements, were 0.31 eV off, and 0.11 eV too low on average. Works between other compounds, and the distance, are unchecked. About a fifth of the library was added after this comparison: most of its magnets, ordered alloys and semimetals, every crystal of over 24 atoms, and those with Pr, Nd or a noble gas.", "properties": {"work of separation": {"bar": "missed, with an error in a change of 1.18 J/m², against a bar of 0.45 and 1.44 for predicting no change", "least_change_taken_as_resolved": "1.45 J/m²"}, "contact potential": {"bar": "missed, with an error in a change of 0.41 eV, against a bar of 0.30 and 0.82 for predicting no change", "least_change_taken_as_resolved": "0.45 eV"}}}, "warnings": ["Nothing tests how far the two crystals would react in time, or whether this interface could be grown. Other faces, endings or oxygen contents can give very different values."], "substrate": {"formula": "CoAl", "space_group": "Pm-3m", "lattice_lengths_A": [2.817, 2.817, 2.817], "face": "(110)", "cells_in_the_ending": 1, "outer_planes_before_relaxing": "CoAl, CoAl at 2.0 Å", "on_the_relaxed_bare_face": "each element's outermost atom lies at a depth of 0.0 Å for Al and 0.2 Å for Co", "bare_work_function_eV": 5.01}, "film": {"formula": "Ti3AlN", "space_group": "Pm-3m", "lattice_lengths_A": [4.11, 4.11, 4.11], "face": "(100)", "cells_in_the_ending": 1, "outer_planes_before_relaxing": "TiAl, Ti₂N at 2.1 Å", "on_the_relaxed_bare_face": "each element's outermost atom lies at a depth of 0.0 Å for Ti, 0.0 Å for Al and 2.0 Å for N", "note": "The lattice lengths are the unstrained crystal's, and the bare levels the strained film's.", "bare_work_function_eV": 4.14}, "fit": "2 cells of Ti₃AlN(100) on 3 of CoAl(110), with [010] along [1-10], in 33.7 Å² and 66 atoms; the film is strained by +2.8% and −3.1% in the plane and +0.5% along its normal", "values": {"work_of_separation_J_per_m2": 3.58, "shortest_distance_across_A": 2.4, "contact_potential_eV": -0.87}, "standard_errors": {"work_of_separation_J_per_m2": 0.16, "contact_potential_eV": 0.18, "shortest_distance_across_A": 0.02}, "definitions": {"work_of_separation_J_per_m2": "The energy to part the interface into two relaxed slabs, with the film still strained.", "shortest_distance_across_A": "The shortest distance between an atom of the substrate and one of the film.", "contact_potential_eV": "The film's work function less the substrate's, on the bare faces that join.", "standard_errors": "Rough allowances for tied endings, a field in a slab, charge in r²SCAN's bands or a semimetal's gap on the k-mesh. They aren't statistical, and leave out the method's own error."}, "search": ["the learned potential PET-MAD, with D3's dispersion, relaxed 32 placings of 2 pairs of endings, and has a work of separation of 3.76 J/m² for this one", "CoAl ends, before relaxing and in one cell of its face, in CoAl, CoAl at 2.0 Å", "Ti₃AlN ends, before relaxing and in one cell of its face, in TiAl, Ti₂N at 2.1 Å"], "other_endings": ["in the same DFT with Ti₃AlN ending in Ti₂N, TiAl at 2.1 Å, which ranks 0.34 J/m² behind: contact potential −1.23 eV and work of separation 3.26 J/m², with a bare work function of 3.78 eV for Ti₃AlN and Ti–Co nearest across (its joined cell's furthest atom, of Al, moved 0.27 Å)", "another pair of endings ties with the first, in this ranking or in the potential's alone, so its values could have come first"], "bonding": "shortest distance across 2.40 Å (Al–Co, the film's atom first); contacts within 1.17 times their covalent radii and 0.7 Å of both atoms' shortest: Al–Co 11.9 per nm² at 2.40–2.88 Å, Ti–Al 8.9 per nm² at 2.52–2.76 Å, Ti–Co 5.9 per nm² at 2.87–2.88 Å", "structure": {"cell_A": [[0.0, 3.983, 0.0], [-8.45, 0.0, 0.0], [0.0, 0.0, 35.84]], "symbols": "Co Al Co Al Co Al Co Al Co Al Co Al Co Al Co Al Co Al Co Al Co Al Co Al Co Al Co Al Co Al Co Al Co Al Co Al Ti Ti N Ti Al Ti Ti N Ti Al Ti Ti N Ti Al Ti Ti N Ti Al Ti Ti N Ti Al Ti Ti N Ti Al", "substrate_atoms": 36, "positions_from_the_learned_potential_A": [[-5.63, 1.99, 6.72], [-4.22, 0.0, 6.56], [-5.63, 3.98, 8.66], [-4.22, 1.99, 8.61], [-5.63, 1.99, 10.62], [-4.23, 3.98, 10.61], [-5.65, 0.0, 12.59], [-4.22, 1.99, 12.57], [-5.67, 1.99, 14.51], [-4.22, 3.98, 14.52], [-5.56, 3.98, 16.53], [-4.24, 1.99, 16.32], [-2.82, 1.99, 6.72], [-1.41, 0.0, 6.56], [-2.82, 3.98, 8.66], [-1.41, 1.99, 8.61], [-2.82, 1.99, 10.62], [-1.41, 3.98, 10.61], [-2.8, 3.98, 12.59], [-1.39, 1.99, 12.59], [-2.77, 1.99, 14.52], [-1.39, 3.98, 14.68], [-2.9, 3.98, 16.59], [-1.5, 1.99, 16.64], [-8.45, 1.99, 6.72], [-7.04, 0.0, 6.56], [-8.45, 3.98, 8.66], [-7.04, 1.99, 8.61], [-8.45, 1.99, 10.62], [-7.04, 3.98, 10.61], [-0.0, 3.98, 12.62], [-7.06, 1.99, 12.59], [-0.0, 1.99, 14.61], [-7.07, 3.98, 14.65], [-8.43, 3.98, 16.87], [-6.95, 1.99, 16.59], [-8.32, 0.01, 28.94], [-1.99, 2.0, 28.95], [-8.32, 2.0, 29.28], [-8.32, 2.0, 27.07], [-1.98, 0.01, 27.08], [-8.32, 0.01, 25.01], [-1.99, 2.0, 25.01], [-8.32, 2.0, 25.01], [-8.32, 2.0, 22.98], [-1.99, 0.01, 22.96], [-8.32, 0.02, 20.92], [-1.98, 2.0, 20.91], [-8.32, 2.01, 20.95], [-8.37, 2.0, 18.9], [-1.91, 0.01, 18.79], [-4.1, 0.01, 28.94], [-6.21, 2.0, 28.95], [-4.1, 2.0, 29.28], [-4.1, 2.0, 27.07], [-6.21, 0.01, 27.08], [-4.1, 0.01, 25.01], [-6.21, 2.0, 25.01], [-4.1, 2.0, 25.01], [-4.1, 2.0, 22.95], [-6.2, 0.01, 22.96], [-4.1, 0.01, 20.9], [-6.21, 2.0, 20.89], [-4.1, 2.0, 20.88], [-3.99, 2.0, 18.83], [-6.29, 0.01, 18.79]], "relaxed_positions_A": [[-5.63, 1.99, 6.72], [-4.22, 0.0, 6.56], [-5.63, 3.98, 8.66], [-4.22, 1.99, 8.61], [-5.63, 1.99, 10.62], [-4.23, 3.98, 10.61], [-5.65, -0.0, 12.6], [-4.22, 1.99, 12.58], [-5.67, 1.99, 14.54], [-4.22, 3.98, 14.54], [-5.55, 3.98, 16.57], [-4.22, 1.99, 16.34], [-2.82, 1.99, 6.72], [-1.41, 0.0, 6.56], [-2.82, 3.98, 8.66], [-1.41, 1.99, 8.61], [-2.82, 1.99, 10.62], [-1.41, 3.98, 10.61], [-2.79, 3.98, 12.6], [-1.39, 1.99, 12.6], [-2.77, 1.99, 14.54], [-1.38, 3.98, 14.69], [-2.89, 3.98, 16.59], [-1.51, 1.99, 16.67], [-8.45, 1.99, 6.72], [-7.04, 0.0, 6.56], [-8.45, 3.98, 8.66], [-7.04, 1.99, 8.61], [-8.45, 1.99, 10.62], [-7.04, 3.98, 10.61], [0.0, 3.98, 12.64], [-7.06, 1.99, 12.6], [0.0, 1.99, 14.64], [-7.06, 3.98, 14.68], [-8.44, 3.98, 16.87], [-6.93, 1.99, 16.64], [-8.38, 0.01, 29.0], [-2.04, 2.0, 29.02], [-8.37, 2.0, 29.35], [-8.38, 2.0, 27.14], [-2.04, 0.01, 27.14], [-8.38, 0.01, 25.08], [-2.04, 2.0, 25.08], [-8.37, 2.0, 25.08], [-8.37, 2.0, 23.04], [-2.05, 0.01, 23.01], [-8.38, 0.01, 20.97], [-2.04, 2.0, 20.97], [-8.38, 2.0, 20.99], [-8.4, 2.0, 18.95], [-1.99, 0.01, 18.83], [-4.15, 0.01, 29.0], [-6.26, 2.0, 29.02], [-4.15, 2.0, 29.35], [-4.15, 2.0, 27.14], [-6.26, 0.01, 27.14], [-4.15, 0.01, 25.08], [-6.26, 2.0, 25.08], [-4.15, 2.0, 25.08], [-4.16, 2.0, 23.01], [-6.26, 0.01, 23.01], [-4.16, 0.01, 20.96], [-6.27, 2.0, 20.96], [-4.16, 2.0, 20.91], [-4.16, 2.0, 18.86], [-6.34, 0.01, 18.84]], "largest_force_eV_per_A": 0.041}, "run_times": ["structure search with the learned potential PET-MAD and D3 (66 atoms): 135 s on 16 vCPUs (AMD EPYC).", "r²SCAN+rVV10 relaxation of a slab in our DFT code, 5 runs (30 to 66 atoms): 32 to 136 s each on 16 vCPUs (AMD EPYC, Intel Xeon).", "r²SCAN+rVV10 single point of a slab in our DFT code, 5 runs (30 to 66 atoms): 23 to 125 s each on 16 vCPUs (AMD EPYC)."]}